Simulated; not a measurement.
{"formula": "La2Pd6P3", "space_group": "P-62m", "property": "relaxed structure and formation energy", "method": {"name": "r²SCAN", "program": "dft", "known_error": "On compounds other than oxides and halides in our tests, it missed measured formation enthalpies by 0.06 eV per atom and volumes by 1.6% on average. Its competing phases and elements may have used any of our builds. Put on one zero, their energies agreed within 0.13 meV per atom in nine of ten, but about one magnetic run in fifty ended in another state."}, "notes": ["A learned potential took the relaxation's first steps, and DFT finished it. No distortion of lower symmetry was looked for, except any that an order of spins or orbitals brings, so the crystal may be unstable against one.", "The hull is built from a list of measured and predicted phases of these elements, in the same method. Most of those were relaxed by a learned potential and then loosely by DFT, which in a few left the potential's cell as it was.", "In our tests the cohesive energies of 22 transition metals missed by 0.4 eV per atom on average, and a compound carries its elements' errors in proportion.", "The states at the Fermi level are averaged over about 0.1 eV.", "A label such as Pd1 counts that element's sites, in the structure's order.", "The formation energy is relative to double hcp La, fcc Pd (ferromagnetic in r²SCAN, unlike the real metal; the moments lower that metal by about 10 meV per Pd atom) and black P (measured enthalpies usually start from red P or else from white P, which lies higher).", "Our list of phases has no other structure of this formula, so none was compared."], "values": {"formation_energy_eV_per_atom": -1.001, "energy_above_hull_meV_per_atom": 25, "cohesive_energy_eV_per_atom": 4.88, "band_gap_eV": 0.0, "states_at_fermi_level_per_eV_per_atom": 0.37, "unenhanced_sommerfeld_coefficient_mJ_per_K2_per_mol_of_atoms": 0.87, "density_g_per_cm3": 8.39, "volume_Å3_per_atom": 18.15, "magnetic_order": "none", "dimensions_of_bonding": 3, "is_polar": false, "nearest_neighbours_Å": {"Pd–P": 2.39, "La–Pd": 3.01}, "neighbours": {"La": "9 Pd (3 at 3.01 and 6 at 3.31 Å) and 6 P at 3.18 Å [LaP₆ trigonal prism]", "Pd1": "2 P at 2.39 Å (126° apart), 6 Pd (2 at 2.70 and 4 at 2.93 Å) and 2 La at 3.01 Å", "Pd2": "3 P (1 at 2.43 and 2 at 2.49 Å), 4 Pd at 2.93 Å and 4 La at 3.31 Å [PdP₃ trigonal plane]", "P": "5 Pd (2 at 2.39, 1 at 2.43 and 2 at 2.49 Å) and 4 La at 3.18 Å"}, "lowest_mixture_of_other_formulas": [{"formula": "LaPd4P2", "space_group": "Pnma", "share_of_atoms": 0.424, "formation_energy_eV_per_atom": -0.95, "structure_is_by_analogy": true}, {"formula": "LaPd3P", "space_group": "Aea2", "share_of_atoms": 0.303, "formation_energy_eV_per_atom": -0.986, "structure_is_by_analogy": true}, {"formula": "La2Pd4P3", "space_group": "I-4m2", "share_of_atoms": 0.273, "formation_energy_eV_per_atom": -1.188, "structure_is_by_analogy": true}], "energy_above_that_mixture_meV_per_atom": 25}, "structure": {"cell": {"a": 7.368, "c": 4.246}, "sites": [["La", "2c", "1/3", "2/3", 0], ["Pd", "3f", 0.2115, 0, 0], ["Pd", "3g", 0.6897, 0, 0.5], ["P", "3g", 0.3594, 0, 0.5]], "relaxed_in": "r²SCAN", "before_relaxation": {"source": "a calculated one from the Alexandria database", "space_group": "P-62m", "cell": {"a": 7.408, "c": 4.25}, "sites": [["La", "2c", "1/3", "2/3", 0], ["Pd", "3f", 0.212, 0, 0], ["Pd", "3g", 0.6896, 0, 0.5], ["P", "3g", 0.3613, 0, 0.5]]}}, "notes_on_the_results": {"notes": ["Through its 6 P, La shares faces with 2 La, edges with 3 La and 9 Pd, and corners with 6 La (La–P–La 142°) and 12 Pd. Through its 2 P, Pd1 shares edges with 2 La, and corners with 4 La and 8 Pd (Pd–P–Pd 74 to 126°). Through its 3 P, Pd2 shares edges with 4 La, and corners with 4 La and 12 Pd (Pd–P–Pd 74 to 127°).", "The relaxed crystal is itself among the listed phases, one from Alexandria.", "No lower state came from starting with parallel spins."]}, "run_times": {"relaxation_and_ground_state": ["The learned potential PET-MAD, first guess at the structure, which DFT may not use (11 atoms): 16 s on 4 vCPUs (AMD EPYC).", "r²SCAN single point, 5 runs (11 atoms): from 12 s (225 k-points, light settings) to 28 s (588 k-points) on 4 vCPUs (AMD EPYC), summing to 98 s.", "r²SCAN relaxation (11 atoms, 225 k-points, 6 steps): 13 s on 16 vCPUs (AMD EPYC).", "r²SCAN single point with band energies (11 atoms, 243 k-points, bands at 120 k-points): 14 s on 16 vCPUs (AMD EPYC).", "Together these used 15 vCPU-minutes."]}}